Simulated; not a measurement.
{"formula": "V6MnFe", "space_group": "I4/mmm", "property": "orbital make-up of the electronic states", "method": {"name": "r²SCAN, with Löwdin's projections of the states", "program": "our DFT code", "known_error": "In our tests on 61 crystals, our DFT code and VASP agreed within 0.05 eV on a centre and 1 point on a share nine times in ten, but another choice of orbitals often changes a share by 10 to 60% of itself, and typically moves a centre by 0.1 eV, or by 0.3 for an early metal's d and 0.7 for a metal's p."}, "notes": ["Our DFT code projects the states on free atoms' orbitals, made orthogonal by Löwdin's method, and our own script averages over energy, so counts and shares are approximate.", "A shell's centre is the mean energy of the middle 80% of its filled states, over all its element's atoms, and its marks are the means around their 10% and 90% points. Its count includes its share of the bonds, so a formally empty shell has one too.", "Energies are from the Fermi level, and states are counted down to −12 eV, or −17 for V 3d. A shell may have gaps between its marks, so its centre is a mean and needn't be a level. Weight in a distant band can pull a mark far out, and the centre too.", "Densities of states are of both spins, and are converged to about 5%, except beside narrow peaks and in dips. Those at the Fermi level are averaged over about 0.1 eV, so beside a steep edge they take in its tail.", "The rest of the states lies in shells that aren't named, such as most elements' outer s, or in no orbital, as between the atoms. Most metals' empty p shells aren't projected on, so their neighbours' counts and shares take in part of that weight.", "The remaining notes are on the crystal's structure and ground state.", "r²SCAN puts the magnetic metals Cr, Fe and Co too low in energy beside many of their compounds, so one that has been made can seem unstable, most of all where that element is among its competing phases.", "r²SCAN can give a metal moments that are too large, or that the real one lacks, and can choose the wrong order."], "structure": {"cell": {"a": 4.153, "c": 11.902}, "sites": [["V", "4e", 0, 0, 0.2489], ["V", "8g", 0, 0.5, 0.1234], ["Mn", "2a", 0, 0, 0], ["Fe", "2b", 0, 0, 0.5]], "relaxed_in": "r²SCAN", "starting_structure": "a calculated one from the Alexandria database"}, "values": {"filled_shells": {"V 3d": {"electrons_per_atom": 4.0, "centre_eV": -1.56, "lower_mark_eV": -3.3, "upper_mark_eV": -0.4}, "Mn 3d": {"electrons_per_atom": 5.9, "centre_eV": -2.14, "lower_mark_eV": -3.5, "upper_mark_eV": -0.6}, "Fe 3d": {"electrons_per_atom": 6.8, "centre_eV": -2.55, "lower_mark_eV": -3.8, "upper_mark_eV": -0.9}}, "states_at_the_fermi_level_per_eV_per_atom": 0.7, "mean_states_per_eV_per_atom_in_ranges_from_the_fermi_level": {"−1.5 to 0 eV": 1.48, "−0.3 to 0 eV": 0.96, "0 to 0.3 eV": 0.61, "0 to 1.5 eV": 0.86}, "shares_at_the_fermi_level_percent": {"V 3d": 69, "Mn 3d": 8, "Fe 3d": 7, "the rest": 16}, "states_at_the_fermi_level_per_eV_per_atom_of_its_element": {"V 3d": 0.65, "Mn 3d": 0.46, "Fe 3d": 0.37}}, "ground_state": {"method": "r²SCAN", "program": "our DFT code", "energy_above_hull_meV_per_atom": 9, "magnetic_order": "antiferromagnetic"}, "notes_on_the_results": {"notes": ["Within 1.5 eV of the Fermi level the density of states, per eV and atom and averaged over about 0.1 eV, is highest (1.81) at −0.55 eV. It stays above half of that from −1.88 to −0.12 eV, which reaches beyond those 1.5 eV. Within 1.5 eV of the Fermi level it is lowest (0.45) at +0.50 eV."]}, "run_times": {"this_property": ["Our DFT code, r²SCAN single point with density of states (16 atoms, 243 k-points, 1,536-point k-mesh for the density of states, spin-polarised): 42 s on 16 vCPUs (AMD EPYC)."]}}